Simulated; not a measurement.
{"formula": "Cu2WS4", "space_group": "I-42m", "property": "point defect", "of": {"defect": "Ta on W's site"}, "method": {"name": "r²SCAN+rVV10 supercell at one k-point, searched from several starting structures in PBEsol, corrected for its size, and set against HSE06's band edges", "program": "VASP 6.6.1, with our DFT code for the band edges and the permittivity, and pydefect 0.10.1 for the correction", "known_error": "Twenty-four acceptors' levels were 0.26 eV from measured ones on average, and mostly too deep; formation energies were 0.5 eV off for Schottky and Frenkel pairs, nearly all in halides, and a like calculation of neutral oxygen vacancies was 0.8 eV off."}, "notes": ["Charges from +1 to −1 were calculated, in a supercell of 56 atoms whose images lie 10.8 Å apart. There, at one mean-value k-point, away from Γ, VASP relaxed nine defect structures with PBEsol, and then, with r²SCAN+rVV10, the best at each charge that the defect held. A relaxation stops, often at its first step in the second functional, once it is predicted to gain under 4 meV more in the first or 8 meV in the second, and that gain is counted. One that runs out of steps may have up to 50 meV left. The size correction (after Kumagai and Oba) uses a static permittivity of 5.0 to 7.5 by axis.", "Where Ta has a partly filled d or f shell, its levels are less sure, since r²SCAN misplaces such a shell.", "Spin–orbit coupling is left out, though it is strong in the 5d shell of Ta, so any level or spin that involves that shell is less sure.", "The remaining notes are on the crystal's structure and ground state.", "r²SCAN+rVV10 puts Cu's and Ag's filled d levels too high, so such a compound's gap is typically 0.6 to 1.1 eV too narrow, and can close."], "caution": "Some of these results are doubtful; see the notes after them.", "structure": {"cell": {"a": 5.393, "c": 10.119}, "sites": [["Cu", "4c", 0, 0.5, 0], ["W", "2a", 0, 0, 0], ["S", "8i", 0.239, 0.239, 0.1274]], "relaxed_in": "r²SCAN+rVV10", "starting_structure": "a measured one from the Crystallography Open Database"}, "values": {"host_band_gap_eV": 2.33, "stable_charges": [0, -1], "further_charges_may_be_stable": true, "transition_levels": [{"charges": "0/-1", "above_valence_band_eV": null, "below_conduction_band_eV": null}], "formation_energy_with_fermi_level_at_valence_band_top_eV": {"+1": 1.32, "0": null, "-1": 1.38}, "formation_energy_with_fermi_level_in_mid_gap_eV": 0.22, "growth_for_these_energies": {"favours_the_defect": "most", "chemical_potentials_from_elements_at_0_K_eV": {"Ta": -3.64, "W": -2.38}, "in_equilibrium_with": ["the phases into which the crystal would decompose, in its place", "solid WS₂ from the Materials Project", "solid CuS from our own calculations", "solid CuTaS₃ from the Materials Project"]}, "unpaired_electrons": {"0": 1, "-1": 0}}, "ground_state": {"method": "r²SCAN+rVV10", "program": "our DFT code", "energy_above_hull_meV_per_atom": 39, "magnetic_order": "none"}, "repeats": [{"of": "the study of a defect", "report": ["Where the record gives no value, any figure that this repeat has for it isn't a value either.", "With r²SCAN+rVV10, our DFT code recomputed the charge states that are stable or nearly so, on VASP's structures, with its own PAW files and elemental energies. The conditions of growth, the permittivity and HSE06's shift of the band edges weren't recomputed. Our DFT code's orbitals weren't examined, so VASP's runs decide which states count, and which of them move with a band edge. VASP's values are in brackets. Counting from the valence-band top, it has (0/−1) at 0.78 eV (0.78 eV). The defect's formation energy in mid-gap is 0.24 eV (0.22 eV).", "VASP finds no donor level, and the states that our DFT code repeated give none.", "The repeat doesn't remove any doubt that the notes give."], "run_times": {"this_calculation": ["Our DFT code, r²SCAN+rVV10 single point, 3 runs (56 atoms, 1 k-point): from 19 s (charged cell) to 40 s (spin-polarised) on 4 vCPUs (AMD EPYC), summing to 82 s.", "pydefect, finite-size charge corrections: 3 s on 4 vCPUs (AMD EPYC).", "Our DFT code, r²SCAN+rVV10 single point with band energies, 2 runs (7 atoms, 147 k-points): 7 s (bands at 4 k-points) and 9 s (bands at 26 k-points) on 4 vCPUs (AMD EPYC).", "Together these used 6.7 vCPU-minutes."]}}], "notes_on_the_results": {"notes": ["Aligned by the mean electrostatic potential, HSE06's valence-band top lies 0.50 eV below r²SCAN+rVV10's, and its conduction-band bottom 0.23 eV above r²SCAN+rVV10's, whose gap is 1.60 eV with the supercell's settings. These values leave out spin–orbit coupling, which narrows the ground state's gap by 0.02 eV. Unless it is said below, a deep level stays put while those edges move, so its depth changes by that edge's shift.", "It isn't clear whether one of its orbitals shifts with a band edge from r²SCAN to HSE06, which leaves its acceptor level (between 0.28 and 0.78 eV above the valence-band top) unsettled.", "At a charge of −1, it has 4 S at 2.29 Å and 4 Cu at 2.72 Å, where W had 4 S at 2.23 Å and 4 Cu at 2.70 Å. At a charge of 0, with one unpaired electron and 43% of the atoms' spin on two S and four Cu, it has 4 S at 2.29 Å and 4 Cu at 2.73 Å, where W had 4 S at 2.23 Å and 4 Cu at 2.70 Å.", "These energies put the crystal 39 meV per atom above its competing phases of other formulas, so it is taken as level with them, which narrows the chemical potentials' range or fixes them.", "At a charge of 0 the defect can capture an electron from the conduction-band bottom, which frees 1.55 eV. Its luminescence isn't settled, since its level (0/−1) turns on whether one of its orbitals moves with a band edge, which is in doubt, so these numbers are only for information. The atoms then move, by 0.4 amu^½ Å in mass-weighted distance, and give 0.03 eV to phonons, so the emission peaks at 1.52 eV. They relax too little within the cell for the phonons' energy to be told from noise, but by a classical estimate the band is 0.10 eV wide at half its height at 300 K. As it came, that energy is 33 meV, for a Huang–Rhys factor of 1.0, which is only for information. The two states' parabolas cross 17.9 eV up, which is the classical barrier to capture without light. Any error in HSE06's gap passes into these energies.", "These further numbers aren't settled. At a charge of 0 the search for a trapped hole found one that is bound by 0.53 eV, but only 22% of it lies on its leading atom. The distortion that traps the hole costs 0.20 eV, so that its light would peak at 1.60 eV.", "These numbers aren't settled, and are only for information. With the Fermi level at the valence-band top, the formation energy came out at 0.60 eV at a charge of 0. Counted from the valence-band top, the runs put the level (0/−1) at 0.78 eV.", "With the Fermi level less than 0.95 eV below the conduction-band bottom its energy is below zero, so it would form until it had pushed the Fermi level back.", "At a charge of +1, where it isn't stable, the last carriers may be the band's own, which only so small a cell holds near the defect. Only the nearest neighbours are listed, so longer bonds may be left out."]}, "run_times": {"this_property": ["Our DFT code, r²SCAN single point, 2 runs (7 atoms): 7 s (75 k-points) and 10 s (245 k-points) on 4 vCPUs (AMD EPYC).", "Our DFT code, r²SCAN single point with band energies, 3 runs (7 atoms, 75 k-points): from 9 s (bands at 12 k-points) to 14 s (bands at 63 k-points) on 4 vCPUs (AMD EPYC), summing to 34 s.", "Our DFT code, HSE06 single point with band energies (7 atoms, 75 k-points, bands at 5 k-points): 45 s on 16 vCPUs (AMD EPYC).", "Our DFT code, r²SCAN single point with band energies (7 atoms, 147 k-points, bands at 4 k-points): 9 s on 4 vCPUs (AMD EPYC).", "Our DFT code, r²SCAN DFPT Γ-point phonons, permittivity and Born charges with their ground state (7 atoms, 5×5×5 k-mesh, further k-points of its own for the field's response): 22 s on 16 vCPUs (AMD EPYC).", "pydefect, finite-size charge corrections, 16 runs: 2 to 3 s each on 4 vCPUs (AMD EPYC), summing to 35 s.", "Its runs, timed or not, include those on the perfect crystal, and any on an element, but not those behind its hull of competing phases."]}}